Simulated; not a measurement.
{"formula": "Cs3YTa2O8", "space_group": "P-3m1", "property": "electric field gradients and quadrupole couplings", "method": {"name": "r²SCAN", "program": "dft", "known_error": "In our tests on 74 crystals, 83 quadrupole couplings of various elements lay typically 10% from the measured ones, and within 25% four times in five, though small ones can be far off."}, "notes": ["The gradients are for atoms at rest. Vzz is the tensor's principal value of largest size. A coupling is the size of eQVzz/h, for the isotope's tabulated quadrupole moment Q (Stone, IAEA, INDC(NDS)-0833, 2021). A site's number counts its element's sites in the structure's order.", "Spin–orbit coupling is left out, which can move the gradients at and beside Ta. In our tests it moved some heavy elements' by next to nothing, and Bi's in Bi₂Se₃ by over half.", "The remaining notes are on the crystal's structure and ground state.", "In a wide-gap oxide of Ti, V, Nb, Ta, Mo or W, the gap in r²SCAN is typically 0 to 15% below the measured edge of absorption, by our tests."], "caution": "Some of these results are doubtful; see the notes after them.", "structure": {"cell": {"a": 6.303, "c": 8.402}, "sites": [["Cs", "1a", 0, 0, 0], ["Cs", "2d", "1/3", "2/3", 0.2776], ["Y", "1b", 0, 0, 0.5], ["Ta", "2d", "1/3", "2/3", 0.7259], ["O", "2d", "1/3", "2/3", 0.9406], ["O", "6i", 0.1707, 0.8293, 0.6556]], "relaxed_in": "r²SCAN", "starting_structure": "a guess, made by putting other elements into a known structure and scaling its cell"}, "values": {"sites": {"Cs1": {"Vzz_1e21_V_per_m2": -3.91, "asymmetry": 0.0, "isotope": "133Cs", "quadrupole_coupling_size_MHz": 0.324, "highest_NQR_line_MHz": 0.07}, "Cs2": {"Vzz_1e21_V_per_m2": -0.71, "asymmetry": 0.0, "isotope": "133Cs", "quadrupole_coupling_size_MHz": 0.059, "highest_NQR_line_MHz": 0.013}, "Y": {"Vzz_1e21_V_per_m2": 0.48, "asymmetry": 0.0}, "Ta": {"Vzz_1e21_V_per_m2": 1.17, "asymmetry": 0.0, "isotope": "181Ta", "quadrupole_coupling_size_MHz": 89.6, "highest_NQR_line_MHz": 19.2}, "O1": {"Vzz_1e21_V_per_m2": -1.45, "asymmetry": 0.0, "Vzz_axis": "along c (towards a neighbouring Ta)", "isotope": "17O", "quadrupole_coupling_size_MHz": 0.899, "highest_NQR_line_MHz": 0.27}, "O2": {"Vzz_1e21_V_per_m2": -0.66, "asymmetry": 0.87, "Vzz_axis": "at 83° to its shortest bond (to Ta)", "isotope": "17O", "quadrupole_coupling_size_MHz": 0.412, "highest_NQR_line_MHz": 0.111}}}, "ground_state": {"method": "r²SCAN", "program": "dft", "energy_above_hull_meV_per_atom": 24, "magnetic_order": "none"}, "notes_on_the_results": {"notes": ["By Löwdin's projections, O1's p orbital along the axis of Vzz holds 1.59 electrons, and the two across it 1.63 each on average; O2's p orbital along the axis of Vzz holds 1.68 electrons, and the two across it 1.63 each on average. These counts move charge from anions to cations, so they compare only between sites with like neighbours, and to about 0.03 electron. In our tests an imbalance of under 0.2 electron followed the gradient poorly.", "Where the asymmetry is near 1, Vzz's sign and axis say little."]}, "run_times": {"this_property": ["r²SCAN single point with electric field gradients (14 atoms, 144 k-points): 21 s on 4 vCPUs (Intel Xeon).", "r²SCAN single point (14 atoms, 144 k-points): 34 s on 4 vCPUs (Intel Xeon).", "Together these used 3.7 vCPU-minutes."]}}